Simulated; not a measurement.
{"reaction": "Ga(NMe2) → GaH + MeN=CH2", "what": "β-Hydride elimination from NMe2 in (dimethylamido)gallium, in the gas", "ligands": {"NMe2": "dimethylamido"}, "about": "Each species is calculated as one uncharged molecule in vacuum, in its lowest form found, whatever its form in a real solid, liquid or vapour. Molecules are chosen to fill series, and some have never been made.", "series": ["β-Hydride elimination from NMe2 in M(NMe2), in the gas", "β-Hydride elimination from X in GaX, in the gas"], "method": {"program": "The DFT code, in Gaussian basis sets, with all electrons and scalar relativity (X2C).", "structures": "Shapes, conformers and spins were searched with the learned potential OrbMol-v2. The lowest few of each spin were then relaxed in PBE0-D3(BJ), which also gave the harmonic vibrations. That used x2c-TZVPPall on C and H, and the energies' basis on other atoms.", "energies": "Single points on those structures, each with a search for lower electronic states, in x2c-TZVPPall (quadruple zeta from K on) with added diffuse functions, and with no counterpoise correction. Open shells are unrestricted, and so is a singlet where that lowers it. Each species has the spin that is lowest in ωB97M-V, which is the main method. ωB97M(2) is a double hybrid.", "CCSD(T)": "On restricted Hartree–Fock orbitals, in x2c-TZVPPall, plus MP2's change on going to x2c-QZVPPall with added diffuse functions. Hf to Hg instead have cc-pwCVTZ-PP and cc-pwCVQZ-PP, with core potentials. The valence is correlated, with any shells just under it, and the rest is frozen. It isn't extrapolated to a complete basis.", "thermal_terms": "An ideal gas at 1 bar, of rigid rotors with PBE0-D3(BJ)'s unscaled harmonic vibrations. The entropy of modes under about 100 cm⁻¹ is damped by Grimme's formula. Only one conformer counts, so entropies and free energies of floppy molecules are rough. All the methods share these terms, and the spin–orbit shift.", "charges_and_bond_orders": "Intrinsic charges and spin populations come from the DFT code's own form of intrinsic atomic orbitals, and bond orders are Wiberg–Mayer indices in similar orbitals.", "spin_orbit_coupling": "Only degenerate radicals' first-order lowering is counted, from their PBE0 orbitals, or for a free atom from the DFT code's built-in PBE atom."}, "check_against_measurements": "This kind of step is unchecked, as the check had no such case. On 16 measured enthalpies of reductive elimination (of H2, CH4, SiH4 or a halogen, mostly from groups 13 and 14), ωB97M-V is off by a mean of 11 kJ/mol (3.7%), and passes the marks that were set beforehand.", "check_of_the_search": "Of 139 random reactions that were searched again, with 2.5 times the effort and other random starts, 0 of 263 species and 2 of 32 saddles came out over 4 kJ/mol lower. The largest fall in a barrier was 41 kJ/mol (13%). The reaction enthalpies moved by a mean of 0.1 kJ/mol (0.04%). That leaves out 1 whose repeat hadn't ended.", "products_less_reactants": {"enthalpy_at_298_K_kJ_per_mol": {"ωB97M-V": 170.7, "PBE0-D3(BJ)": 185.8, "r²SCAN-D4": 186.2, "ωB97M(2)": 178.0, "CCSD(T)": 173.8}, "agreement": "The 5 values agree on its sign. They span 16 kJ/mol, or 9% of ωB97M-V's.", "its_parts_kJ_per_mol": {"ωB97M-V electronic energy": 190.4, "spin–orbit shift": 0.0, "PBE0-D3(BJ) zero-point energy": -23.3, "heating to 298 K": 3.5}, "PBE0-D3(BJ)_entropy_at_298_K_J_per_mol_K": 144, "ωB97M-V_Gibbs_energy_at_1_bar_kJ_per_mol": {"298 K": 128, "500 K": 98, "700 K": 69}, "D3(BJ)_dispersion's_part_of_PBE0's_value_kJ_per_mol": 8.4}, "barrier": {"path": "One step, in the reactant's spin, in which a hydrogen moves from the ligand's β carbon to the centre, through a four-membered ring. No other mechanism was searched, and one may be faster.", "search": "It's the lowest found in 16 tries with the learned potential OrbMol-v2, refined in PBE0-D3(BJ). It was followed downhill to both sides in PBE0-D3(BJ) too.", "check_against_measurements": "This reaction counts as unchecked, as the check had too few cases like it. A check on 9 measured activation energies (of β-hydride elimination from alkyls of B, Al and Ga, and of the decay of SiH4, Si2H6 and GeH4) missed its marks, as only 5 gave a saddle in PBE0. With ωB97M-V added for such saddles, 9 of the same cases give one, and ωB97M-V is off by a mean of 10 kJ/mol (6.3%), and most on Si2H6, whose saddle lies under its products. Its changes between like molecules are 83% off, and too few are clear for a verdict.", "notes": ["In enthalpy the saddle lies below the separate products, so parting those takes more than this barrier."], "from_the_separate_reactants_to_the_saddle_without_tunnelling": {"enthalpy_at_298_K_kJ_per_mol": {"ωB97M-V": 150.2, "PBE0-D3(BJ)": 151.6, "r²SCAN-D4": 144.6, "ωB97M(2)": 155.0, "CCSD(T)": 151.6}, "agreement": "The 5 values agree on its sign. They span 10 kJ/mol, or 7% of ωB97M-V's.", "its_parts_kJ_per_mol": {"ωB97M-V electronic energy": 167.5, "spin–orbit shift": 0.0, "PBE0-D3(BJ) zero-point energy": -17.3, "heating to 298 K": 0.0}, "PBE0-D3(BJ)_entropy_at_298_K_J_per_mol_K": 13, "ωB97M-V_Gibbs_energy_at_1_bar_kJ_per_mol": {"298 K": 146, "500 K": 144, "700 K": 142}, "D3(BJ)_dispersion's_part_of_PBE0's_value_kJ_per_mol": 0.8}, "saddle_in_PBE0-D3(BJ)": {"imaginary_wavenumber_cm⁻¹": 116, "breaking": [{"bond": "C–H", "length_Å": 2.376, "order": 0.05}, {"bond": "Ga–N", "length_Å": 2.322, "order": 0.38}], "forming": [{"bond": "Ga–H", "length_Å": 1.695, "order": 0.84}], "moving_hydrogen's_intrinsic_charge_e": -0.21, "centre's_intrinsic_charge_e": 0.17, "atoms_Å": "Ga 0.000 0.000 0.000; C -1.305 2.331 0.569; N -0.177 2.035 1.104; C 0.956 2.886 0.786; H -1.461 0.376 -0.771; H -2.201 1.807 0.879; H -1.424 3.145 -0.153; H 1.864 2.290 0.704; H 1.097 3.595 1.606; H 0.817 3.456 -0.141"}}, "rates": {"method": "Transition-state theory for this one path, with no tunnelling or recrossing. It's capped where the step or its reverse would outrun the collisions of hard spheres 5 Å across. It's the forward rate alone, in the high-pressure limit, so a small molecule at a reactor's pressure can be far slower, and a surface far faster. The rates aren't checked against measurements, and an error of 10 kJ/mol changes one 8-fold at 300 °C. The methods share their entropies, whose error can be tenfold too, and isn't in the spread.", "200 °C": {"log10_of_the_rate_per_s": {"ωB97M-V": -2.9, "PBE0-D3(BJ)": -3.1, "r²SCAN-D4": -3.2, "ωB97M(2)": -3.5, "CCSD(T)": -3.1}, "spread_across_methods_in_powers_of_ten": 0.5, "in_ωB97M-V": {"set_by": "the saddle", "ΔH_kJ_per_mol": 151, "log10_of_the_prefactor_of_exp(−ΔH/RT)_per_s": 13.7}}, "300 °C": {"log10_of_the_rate_per_s": {"ωB97M-V": 0.0, "PBE0-D3(BJ)": -0.1, "r²SCAN-D4": 0.4, "ωB97M(2)": -0.4, "CCSD(T)": -0.1}, "spread_across_methods_in_powers_of_ten": 0.8, "in_ωB97M-V": {"set_by": "the saddle", "ΔH_kJ_per_mol": 151, "log10_of_the_prefactor_of_exp(−ΔH/RT)_per_s": 13.8}}, "400 °C": {"log10_of_the_rate_per_s": {"ωB97M-V": 2.1, "PBE0-D3(BJ)": 2.0, "r²SCAN-D4": 2.6, "ωB97M(2)": 1.8, "CCSD(T)": 2.0}, "spread_across_methods_in_powers_of_ten": 0.8, "in_ωB97M-V": {"set_by": "the saddle", "ΔH_kJ_per_mol": 151, "log10_of_the_prefactor_of_exp(−ΔH/RT)_per_s": 13.8}}}, "species": [{"species": "Ga(NMe2)", "name": "(dimethylamido)gallium", "formula": "C2H6GaN", "spin": "singlet", "spins_tried": ["singlet", "triplet"], "starts_relaxed": {"by the learned potential": 22, "by DFT, until clearly higher": 2}, "in_PBE0-D3(BJ)": {"bonds_to_the_centre": [{"ligand": "NMe2", "count": 1, "distances_Å": {"Ga–N": 1.873}, "bond_order": 1.04, "relaxed_force_constant_N_per_m": 276, "ligand's_intrinsic_charge_e": -0.34}], "centre's_charge_e": {"intrinsic": 0.34, "Bader": 0.58}, "dipole_moment_D": 0.62, "highest_filled_level_eV": -6.02, "orbital_gap_eV": 4.78, "zero_point_energy_kJ_per_mol": 211.9, "entropy_at_298_K_J_per_mol_K": 316, "strongest_harmonic_infrared_bands_[cm⁻¹,km/mol]": [[532, 48], [981, 128], [2965, 237], [2997, 100], [3063, 62]], "atoms_Å": "Ga 0.000 0.000 0.000; C -1.549 2.207 -1.123; N -0.278 1.735 -0.646; C 0.758 2.729 -0.715; H -1.504 2.527 -2.175; H -2.306 1.418 -1.055; H -1.917 3.064 -0.540; H 1.705 2.329 -0.336; H 0.517 3.620 -0.116; H 0.936 3.071 -1.745"}}, {"species": "GaH", "name": "gallium monohydride", "formula": "HGa", "spin": "singlet", "spins_tried": ["singlet", "triplet"], "starts_relaxed": {"by the learned potential": 14, "by DFT, until clearly higher": 2}, "in_PBE0-D3(BJ)": {"bonds_to_the_centre": [{"ligand": "H", "count": 1, "distances_Å": {"Ga–H": 1.674}, "bond_order": 0.96, "relaxed_force_constant_N_per_m": 145, "ligand's_intrinsic_charge_e": -0.2}], "centre's_charge_e": {"intrinsic": 0.2, "Bader": 0.51}, "dipole_moment_D": 0.47, "highest_filled_level_eV": -5.97, "orbital_gap_eV": 4.27, "zero_point_energy_kJ_per_mol": 9.4, "entropy_at_298_K_J_per_mol_K": 200, "strongest_harmonic_infrared_bands_[cm⁻¹,km/mol]": [[1572, 852]], "atoms_Å": "Ga 0.000 0.000 0.000; H -1.279 0.527 0.943"}}, {"species": "MeN=CH2", "name": "N-methylmethanimine", "formula": "C2H5N", "smiles": "C=NC", "spin": "singlet"}], "run_times": ["search over shapes, conformers and spins, with the learned potential OrbMol-v2, 3 runs (2 to 10 atoms): 13 to 23 s each on 4 vCPUs (AMD EPYC).", "PBE0-D3(BJ) relaxations and vibrations, in the DFT code, 3 runs (2 to 10 atoms): 22 to 100 s each on 4 vCPUs (AMD EPYC).", "single points in four functionals, with PBE0's charges and bond orders, in the DFT code, 4 runs (2 to 10 atoms): 22 to 82 s each on 4 vCPUs (AMD EPYC).", "CCSD(T) in a triple-zeta basis, and MP2 in a quadruple-zeta one, in the DFT code, 3 runs (8 to 10 atoms): 6 to 38 s each on 8 vCPUs (AMD EPYC).", "CCSD(T) in a triple-zeta basis, and MP2 in a quadruple-zeta one, in the DFT code (2 atoms): 5 s on 4 vCPUs (AMD EPYC).", "search for the saddle point, with the learned potential OrbMol-v2 (10 atoms): 55 s on 4 vCPUs (AMD EPYC).", "PBE0-D3(BJ) saddle search and vibrations, in the DFT code (10 atoms): 192 s on 4 vCPUs (AMD EPYC)."]}